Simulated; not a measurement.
{"series": "RhH(PF3)2* → RhH(PF3)* + PF3*, on the clean faces of conductors", "what_changes": "the face", "about": "These values are gathered from the members' own records, and the series may have further members that aren't given here. A pair of members is compared in the methods that have both. The methods disagree on it if two put it in opposite orders, each by more than any stated margin, and it's otherwise too close to tell if one is within that margin. Signs are counted likewise. A percentage is null where the mean size is within the margin. Agreement between methods doesn't show that they're right.", "quantities": [{"quantity": "the reaction's energy, in eV", "methods_and_checks": ["Plane-wave PAW DFT. rev-vdW-DF2 made the structures and vibrations, from starts that learned potentials proposed, and r²SCAN+rVV10, optB88-vdW and RPBE are single points on those structures. optB88-vdW is close kin to rev-vdW-DF2, so their agreement shows little, and RPBE has no dispersion, so it binds large fragments too weakly. A star marks what is adsorbed. Each fragment is alone in its cell on a clean face, where a film that grows is crowded and rough. Energies are electronic, with no zero-point energy unless they say so. Against 9 binding energies of H, O and small molecules on Ru, Rh and Ir, derived from measurements, the mean absolute error was 0.33 eV (29% of the mean size) in rev-vdW-DF2, 0.49 (43%) in r²SCAN+rVV10, 0.33 (29%) in optB88-vdW and 0.29 (25%) in RPBE. In rev-vdW-DF2, all of them were too strong. RPBE's error is mostly that of NH₃ and two alkanes, which it binds too weakly or not at all. In rev-vdW-DF2, 7 differences between them of over 0.2 eV (0.61 on average) were 25% off, and 100% had the right sign. So rev-vdW-DF2 missed our pass mark (0.2 eV and 25%, with differences under 50% off and 85% right in sign). Trends between faces are barely tested. No measured case had a halogen, a precursor or a large ligand, or was on Mo or a compound. In all 26 whole reactions that were checked against tabulated enthalpies (of metal halides, carbonyls and RuO₄), all four methods put the way from the gaseous precursor to the film too far uphill, by a mean 1.6 to 1.9 eV a molecule (47% to 57% of the mean size). Their spread doesn't show this error, and how it's shared among the steps is unknown."], "members": [{"member": "MnP-type RhSi(011)", "rev-vdW-DF2": 0.26, "r²SCAN+rVV10": 0.39, "optB88-vdW": 0.28, "RPBE": 0.48}, {"member": "Rh(111)", "note": "RhH(PF3)2* has a ligand that touches its Rh only by another atom than the usual P, which is 3.41 Å away. RhH(PF3)* has a ligand that touches its Rh only by another atom than the usual P, which is 3.36 Å away.", "rev-vdW-DF2": -0.18, "r²SCAN+rVV10": -0.29, "optB88-vdW": -0.16, "RPBE": -0.08}, {"member": "RhAl(110)", "rev-vdW-DF2": -0.45, "r²SCAN+rVV10": -0.53, "optB88-vdW": -0.42, "RPBE": -0.42}], "agreement": {"margin": 0.05, "all methods but RPBE": {"on_each_member's_sign": {"agree": 3, "disagree": 0}, "on_each_pair's_order": {"agree": 3, "disagree": 0}}, "all methods": {"on_each_member's_sign": {"agree": 3, "disagree": 0}, "on_each_pair's_order": {"agree": 3, "disagree": 0}}, "r²SCAN+rVV10 against rev-vdW-DF2": {"on_each_member's_sign": {"agree": 3, "disagree": 0}, "on_each_pair's_order": {"agree": 3, "disagree": 0}, "mean_difference": -0.02, "mean_absolute_difference_as_percent_of_the_mean_size": 36.0, "mean_absolute_difference_in_changes_between_members_as_percent_of_their_mean_size": 33.8}, "optB88-vdW against rev-vdW-DF2": {"on_each_member's_sign": {"agree": 3, "disagree": 0}, "on_each_pair's_order": {"agree": 3, "disagree": 0}, "mean_difference": 0.0233, "mean_absolute_difference_as_percent_of_the_mean_size": 7.9, "mean_absolute_difference_in_changes_between_members_as_percent_of_their_mean_size": 1.4}, "RPBE against rev-vdW-DF2": {"on_each_member's_sign": {"agree": 3, "disagree": 0}, "on_each_pair's_order": {"agree": 3, "disagree": 0}, "mean_difference": 0.117, "mean_absolute_difference_as_percent_of_the_mean_size": 39.3, "mean_absolute_difference_in_changes_between_members_as_percent_of_their_mean_size": 26.8}}}, {"quantity": "the barrier, as the rise from the reactants to the highest of them, the top and the products, in eV", "methods_and_checks": ["Plane-wave PAW DFT. rev-vdW-DF2 made the structures and vibrations, from starts that learned potentials proposed, and r²SCAN+rVV10, optB88-vdW and RPBE are single points on those structures. optB88-vdW is close kin to rev-vdW-DF2, so their agreement shows little, and RPBE has no dispersion, so it binds large fragments too weakly. A star marks what is adsorbed. Each fragment is alone in its cell on a clean face, where a film that grows is crowded and rough. Energies are electronic, with no zero-point energy unless they say so. Against 15 barriers of small molecules on Ru, Rh, Ir and NiAl, derived from measurements (three are those of functionals that match molecular beams, one of them RPBE), the mean absolute error was 0.41 eV (46% of the mean size) in rev-vdW-DF2, 0.50 (55%) in r²SCAN+rVV10, 0.35 (39%) in optB88-vdW and 0.16 (18%) in RPBE. On average rev-vdW-DF2 put the 7 from the gas 0.56 eV (77%) too low, the 5 splittings on the surface 0.29 eV (31%) too low and the 3 recombinations 0.28 eV (22%) too high. In rev-vdW-DF2, 29 differences between them of over 0.2 eV (0.87 on average) were 58% off, and 86% had the right sign. So rev-vdW-DF2 missed our pass mark (0.2 eV and 25%, with differences under 50% off and 85% right in sign). RPBE met it. Trends between faces are barely tested. No measured case had a halogen, a precursor or a large ligand, or was on Mo or a silicide. In all 26 whole reactions that were checked against tabulated enthalpies (of metal halides, carbonyls and RuO₄), all four methods put the way from the gaseous precursor to the film too far uphill, by a mean 1.6 to 1.9 eV a molecule (47% to 57% of the mean size). Their spread doesn't show this error, and how it's shared among the steps is unknown."], "members": [{"member": "MnP-type RhSi(011)", "r²SCAN+rVV10": 1.49, "optB88-vdW": 1.25, "RPBE": 1.36}, {"member": "Rh(111)", "note": "The Rh–F distance is already 2.51 Å in the minimum before this saddle, as such a bond is stretched in the reactant too. RhH(PF3)2* has a ligand that touches its Rh only by another atom than the usual P, which is 3.41 Å away. RhH(PF3)* has a ligand that touches its Rh only by another atom than the usual P, which is 3.36 Å away.", "rev-vdW-DF2": 0.1, "r²SCAN+rVV10": 0.15, "optB88-vdW": 0.1, "RPBE": 0.06}, {"member": "RhAl(110)", "note": "On the lowest proposed path DFT found no saddle, and its start relaxed straight to the products. ", "rev-vdW-DF2": 0.64, "r²SCAN+rVV10": 0.62, "optB88-vdW": 0.66, "RPBE": 0.67}]}]}